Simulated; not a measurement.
{"formula": "La3Al5", "space_group": "Cmcm", "property": "optical response and colour of a metal", "method": {"name": "r²SCAN", "program": "dft", "known_error": "In our tests on 21 metals, its reflectance near 633 nm missed the measured one by 4 percentage points in the median, but by 19 to 28 in copper, TiN and AuAl₂, and in an earlier test by 38 in VN."}, "notes": ["The spectrum is that of independent particles, without local fields or spin–orbit coupling. The free electrons' damping isn't calculated, but taken as 0.1 eV. The transitions between bands are smeared by 0.1 eV, and their lifetimes, which would smooth peaks and dips, are left out.", "A reflectance is a flat surface's at normal incidence, and the colour is that of its mirror reflection in daylight. They and ε are means over polarisations. The film is free-standing and has that mean ε, and the sunlight is AM1.5G. The sphere is far smaller than the wavelength, and a value for a range is a mean over photon energy.", "r²SCAN misplaces the f levels of La, so the transitions from or to them are unreliable.", "The lowest plasmon is taken as the first energy at which ε₁ rises through zero with an ε₂ under 2, or under 5 if that zero is sharp. The strongest peak of energy loss can lie far higher. Over 8 eV ε₁ often grazes zero, so the plasmon can be many eV wide, and another zero could have counted. Its energy hasn't been tested against measurement."], "values": {"unscreened_plasma_energy_of_free_electrons_eV": 2.14, "least_unscreened_plasma_energy_over_polarisations_eV": 1.91, "polarisation_of_plasmon_and_onset": "along b", "lowest_plasmon_eV": 12.46, "interband_onset_eV": null, "reflectance_percent": {"450 nm": 52, "550 nm": 54, "633 nm": 53, "650 nm": 53}, "permittivity_at_633_nm": {"ε1": 0.78, "ε2": 20}, "interband_ε2": {"0.5 eV": 65, "0.75 eV": 32, "1 eV": 28, "1.25 eV": 26, "1.5 eV": 26, "2 eV": 20, "3 eV": 12, "5 eV": 9.8}, "colour_CIELAB": {"L*": 78, "a*": -1, "b*": 2, "C*": 2}, "sunlight_absorbed_by_an_opaque_piece_percent": 45, "daylight_through_a_10_nm_film_percent": 24, "width_of_hyperbolic_range_eV": 0.0, "absorption_of_a_small_sphere_in_water_um2_per_um3": {"400 to 700 nm": 17, "700 to 1350 nm": 5.4}, "mean_interband_ε2_from_800_to_2500_nm": 32}, "structure": {"cell": {"a": 10.304, "b": 8.303, "c": 9.808}, "sites": [["La", "4c", 0, 0.1398, 0.25], ["La", "8e", 0.2902, 0, 0], ["Al", "4c", 0, 0.5317, 0.25], ["Al", "8f", 0, 0.2092, 0.5813], ["Al", "8g", 0.2012, 0.7656, 0.25]], "relaxed_in": "r²SCAN", "starting_structure": "a guess, made by putting other elements into another crystal's structure, and relaxing or resizing it with learned potentials"}, "ground_state": {"method": "r²SCAN", "program": "dft", "energy_above_hull_meV_per_atom": 71, "magnetic_order": "none"}, "notes_on_the_results": {"notes": ["The free electrons' plasma energy is 2.14 eV (1.9 along a, 2.3 along b and 2.2 along c). The plasmon is given for light polarised along b, where the crystal conducts best. That polarisation's ε₁ first rises through zero at 0.78 eV, but with an ε₂ of 30 that is too damped to count as a plasmon. The lowest zero that is sharp, or has little loss, is the plasmon at 12.46 eV.", "Up to 8 eV, the mean ε₂ of the transitions between bands has a local peak of 10 at 4.8 eV. For light polarised along b, the ε₂ of the transitions between bands is already over 1 at 0.3 eV, the lowest energy that is looked at, so no onset is given. A clear window, in which it stays under 1 just above the plasmon, is looked for only where the plasmon lies under 5 eV.", "At 633 nm, by axis, ε is 2.5 + 21i along a, −3.4 + 19i along b and 3.3 + 20i along c. Depending on the polarisation, it reflects 53% along a, 56% along b and 52% along c, a contrast of 5 points by the unrounded values.", "The absorption of a small sphere of it in water has no strong, clear peak between 0.5 and 5 eV, but rises to 53 μm² per μm³ by 5 eV. The sphere's plasmon needs ε₁ near −3.5 and a small ε₂.", "From 4.03 eV to 4.73 eV, ε₁ is negative for one polarisation and positive for another, and that is the widest of several such stretches. But to count as hyperbolic it has to be larger in size than ε₂ in both, and no such range is 0.05 eV wide. Within that stretch it comes nearest at 4.62 eV, where ε is 1.5 + 9.6i along a, 0.35 + 9.5i along b and −1.7 + 11i along c."]}, "run_times": {"this_property": ["r²SCAN single point with independent-particle optics (16 atoms, 144 k-points, 72-point k-mesh for the optics, 236 bands, k·p interpolation between the k-points): 3.4 min on 4 vCPUs (AMD EPYC)."]}}